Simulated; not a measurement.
{"material": "amorphous Zn₀.₈Tm₀.₂O₀.₉₄N₀.₁ on GaN", "family": "amorphous insulators on GaN and silicon carbide", "design": {"channel": "GaN", "host": "Zn", "guest": "Tm", "share": 0.2, "nitrogen": 0.1}, "what": "one periodic stack of amorphous Zn₀.₈Tm₀.₂O₀.₉₄N₀.₁ and GaN(0001), with two interfaces", "formula": "Ga120Tm13Zn52H18N127O70", "method": "Quenched from the melt with the learned potential PET-MAD, and partly relaxed in r²SCAN (our DFT code) with the channel's inner planes held. The barriers use this stack's line-up, HSE06 edges for the channel, and dielectric-dependent PBE0 edges for the vibrating glass. The channel is two mirrored halves, whose backs are capped with hydrogen and face each other across a gap.", "check_against_measurements": {"summary": "Barriers for holes were compared with 18 photoemission values from three groups, mostly of simple oxides on GaN. A change of insulator within one group's values was 0.63 eV off, against 1.03 eV for predicting no change, but among the metal oxides alone it was hardly better than predicting no change. Barriers for electrons failed the same check (1.6 eV off, no better than no change), and oxynitrides, the interface's own dipole and the other properties are unchecked.", "properties": {"barrier for holes": {"bar": "missed, with an error in a change of 0.63 eV, where 0.5 was allowed and predicting no change gives 1.03", "least_change_taken_as_resolved": "0.65 eV"}}, "failed": {"barrier for electrons": "an error in a change of 1.63 eV, against a bar of 0.50 and 1.60 for predicting no change"}}, "known_limit": "Against 12 measured cases on GaN and SiC, ten of this method's conduction edges were within about 0.8 eV, as often high as low. MgO's was about 3 eV too low, and that of an oxide of Al and Ti 1.5 eV too high. So a change in the barrier for electrons between insulators was no better than predicting none. Where our DFT code holds a lanthanide's 4f shell in the core, it uses pslibrary's PAW files with an added f projector. That projector was set by agreement with VASP, so a repeat in VASP isn't wholly independent.", "caveats": ["The learned potential treated Tm as Lu. DFT has Tm with its 4f shell in the core, so the edges leave out any 4f levels.", "By our own rule, a cell is partly crystallised if its cations' strongest Bragg peak is over half a perfect crystal's. Glassy ones have 0.15 to 0.4 of it, and some lie between.", "The hybrid's gaps of these glasses can miss those of real films by about 2 eV either way. Silica's is 9.9 eV against a measured 8.9 (Afanas'ev and Stesmans, 2000), and MgO's barriers on GaN are 2.3 eV for holes and 0.1 for electrons, against a measured 1.2 and 2.8 (Supardan and colleagues, 2019)."], "against_photoemission": "This very pair wasn't compared. In the check's ZnO on GaN, the barrier for holes is 0.71 eV below one group's measured value. Nitrogen moves the valence edge, and this design may miss by another amount.", "quench_ps": 14.7, "partly_crystallised": false, "strongest_bragg_peak_of_the_cations": 0.354, "barriers_ev": {"electrons": -0.286, "holes": 0.164}, "r2scan_gap_at_one_k_point_ev": 1.798, "largest_force_left_ev_angstrom": 0.234, "structure_from_learned_potential": {"lattice_angstrom": [[9.567, 5.524, 0.0], [-9.567, 5.524, 0.0], [0.0, 0.0, 46.869]], "sites_fractional": [["Ga", 0.999, 0.4995, 0.5975], ["Ga", 0.165, 0.8359, 0.5981], ["Ga", 0.0033, 0.0101, 0.6], ["Ga", 0.1685, 0.3382, 0.597], ["Ga", 0.3378, 0.6704, 0.5976], ["Ga", 0.3343, 0.1685, 0.5997], ["Ga", 0.4989, 0.5033, 0.598], ["Ga", 0.6713, 0.8377, 0.5987], ["Ga", 0.5003, 0.0019, 0.5995], ["Ga", 0.6676, 0.3373, 0.5994], ["Ga", 0.8359, 0.67, 0.598], ["Ga", 0.8296, 0.1687, 0.5982], ["N", 0.1672, 0.6686, 0.5853], ["N", 0.3339, 0.0017, 0.5857], ["N", 0.1719, 0.1723, 0.5847], ["N", 0.3348, 0.5041, 0.5839], ["N", 0.5043, 0.8383, 0.5852], ["N", 0.5003, 0.3356, 0.5856], ["N", 0.6682, 0.6695, 0.5852], ["N", 0.8339, 0.0043, 0.5849], ["N", 0.6634, 0.1693, 0.5852], ["N", 0.8338, 0.5021, 0.5849], ["N", 0.0004, 0.8386, 0.5851], ["N", 0.9983, 0.3334, 0.5844], ["Ga", 0.1668, 0.667, 0.5433], ["Ga", 0.3337, 0.0006, 0.5436], ["Ga", 0.1674, 0.1668, 0.5433], ["Ga", 0.3337, 0.5004, 0.5427], ["Ga", 0.5011, 0.8344, 0.5433], ["Ga", 0.4998, 0.3332, 0.5437], ["Ga", 0.6669, 0.6672, 0.5433], ["Ga", 0.8338, 0.0005, 0.5434], ["Ga", 0.6661, 0.1669, 0.5434], ["Ga", 0.833, 0.5, 0.5432], ["Ga", 0.0, 0.8344, 0.5434], ["Ga", 0.9996, 0.333, 0.5429], ["N", 0.0, 0.5, 0.5296], ["N", 0.1667, 0.8333, 0.5296], ["N", 0.0, 0.0, 0.5296], ["N", 0.1667, 0.3333, 0.5296], ["N", 0.3333, 0.6667, 0.5296], ["N", 0.3333, 0.1667, 0.5296], ["N", 0.5, 0.5, 0.5296], ["N", 0.6667, 0.8333, 0.5296], ["N", 0.5, 0.0, 0.5296], ["N", 0.6667, 0.3333, 0.5296], ["N", 0.8333, 0.6667, 0.5296], ["N", 0.8333, 0.1667, 0.5296], ["Ga", 0.0, 0.5, 0.4878], ["Ga", 0.1667, 0.8333, 0.4878], ["Ga", 0.0, 0.0, 0.4878], ["Ga", 0.1667, 0.3333, 0.4878], ["Ga", 0.3333, 0.6667, 0.4878], ["Ga", 0.3333, 0.1667, 0.4878], ["Ga", 0.5, 0.5, 0.4878], ["Ga", 0.6667, 0.8333, 0.4878], ["Ga", 0.5, 0.0, 0.4878], ["Ga", 0.6667, 0.3333, 0.4878], ["Ga", 0.8333, 0.6667, 0.4878], ["Ga", 0.8333, 0.1667, 0.4878], ["N", 0.1667, 0.6667, 0.4742], ["N", 0.3333, 1.0, 0.4742], ["N", 0.1667, 0.1667, 0.4742], ["N", 0.3333, 0.5, 0.4742], ["N", 0.5, 0.8333, 0.4742], ["N", 0.5, 0.3333, 0.4742], ["N", 0.6667, 0.6667, 0.4742], ["N", 0.8333, 1.0, 0.4742], ["N", 0.6667, 0.1667, 0.4742], ["N", 0.8333, 0.5, 0.4742], ["N", 0.0, 0.8333, 0.4742], ["N", 1.0, 0.3333, 0.4742], ["Ga", 0.1667, 0.6667, 0.4324], ["Ga", 0.3333, 1.0, 0.4324], ["Ga", 0.1667, 0.1667, 0.4324], ["Ga", 0.3333, 0.5, 0.4324], ["Ga", 0.5, 0.8333, 0.4324], ["Ga", 0.5, 0.3333, 0.4324], ["Ga", 0.6667, 0.6667, 0.4324], ["Ga", 0.8333, 1.0, 0.4324], ["Ga", 0.6667, 0.1667, 0.4324], ["Ga", 0.8333, 0.5, 0.4324], ["Ga", 0.0, 0.8333, 0.4324], ["Ga", 1.0, 0.3333, 0.4324], ["N", 0.0, 0.5, 0.4187], ["N", 0.1667, 0.8333, 0.4187], ["N", 0.0, 0.0, 0.4187], ["N", 0.1667, 0.3333, 0.4187], ["N", 0.3333, 0.6667, 0.4187], ["N", 0.3333, 0.1667, 0.4187], ["N", 0.5, 0.5, 0.4187], ["N", 0.6667, 0.8333, 0.4187], ["N", 0.5, 0.0, 0.4187], ["N", 0.6667, 0.3333, 0.4187], ["N", 0.8333, 0.6667, 0.4187], ["N", 0.8333, 0.1667, 0.4187], ["Ga", 0.0, 0.5, 0.377], ["Ga", 0.1667, 0.8333, 0.377], ["Ga", 0.0, 0.0, 0.377], ["Ga", 0.1667, 0.3333, 0.377], ["Ga", 0.3333, 0.6667, 0.377], ["Ga", 0.3333, 0.1667, 0.377], ["Ga", 0.5, 0.5, 0.377], ["Ga", 0.6667, 0.8333, 0.377], ["Ga", 0.5, 0.0, 0.377], ["Ga", 0.6667, 0.3333, 0.377], ["Ga", 0.8333, 0.6667, 0.377], ["Ga", 0.8333, 0.1667, 0.377], ["N", 0.1667, 0.6667, 0.3633], ["N", 0.3333, 1.0, 0.3633], ["N", 0.1667, 0.1667, 0.3633], ["N", 0.3333, 0.5, 0.3633], ["N", 0.5, 0.8333, 0.3633], ["N", 0.5, 0.3333, 0.3633], ["N", 0.6667, 0.6667, 0.3633], ["N", 0.8333, 1.0, 0.3633], ["N", 0.6667, 0.1667, 0.3633], ["N", 0.8333, 0.5, 0.3633], ["N", 0.0, 0.8333, 0.3633], ["N", 1.0, 0.3333, 0.3633], ["H", 0.3333, 1.0, 0.3416], ["H", 0.1667, 0.1667, 0.3416], ["H", 0.3333, 0.5, 0.3416], ["H", 0.5, 0.8333, 0.3416], ["H", 0.6667, 0.6667, 0.3416], ["H", 0.6667, 0.1667, 0.3416], ["H", 0.8333, 0.5, 0.3416], ["H", 0.0, 0.8333, 0.3416], ["H", 1.0, 0.3333, 0.3416], ["Ga", 0.0016, 0.5025, 0.0011], ["Ga", 0.1684, 0.8349, 0.0008], ["Ga", 0.0043, 0.0036, 0.9997], ["Ga", 0.169, 0.336, 0.0014], ["Ga", 0.3385, 0.6718, 0.9997], ["Ga", 0.3369, 0.1696, 0.0002], ["Ga", 0.5011, 0.5021, 0.0016], ["Ga", 0.6665, 0.8357, 0.0008], ["Ga", 0.5018, 0.0034, 0.0007], ["Ga", 0.6688, 0.3363, 0.0005], ["Ga", 0.8308, 0.67, 0.0001], ["Ga", 0.8342, 0.1681, 0.9995], ["N", 0.1686, 0.6685, 0.014], ["N", 0.3345, 0.0024, 0.0138], ["N", 0.1692, 0.1682, 0.0136], ["N", 0.3344, 0.5026, 0.0144], ["N", 0.503, 0.8386, 0.0144], ["N", 0.5019, 0.335, 0.014], ["N", 0.6667, 0.6698, 0.0143], ["N", 0.8368, 0.0028, 0.0129], ["N", 0.6697, 0.1698, 0.0136], ["N", 0.8347, 0.5046, 0.0135], ["N", 0.0002, 0.8355, 0.0132], ["N", 0.9997, 0.3338, 0.0135], ["Ga", 0.1674, 0.6669, 0.0555], ["Ga", 0.3336, 0.0003, 0.0555], ["Ga", 0.1671, 0.1666, 0.0555], ["Ga", 0.3336, 0.5008, 0.0557], ["Ga", 0.5002, 0.8337, 0.0557], ["Ga", 0.5002, 0.3334, 0.0556], ["Ga", 0.6669, 0.6672, 0.0558], ["Ga", 0.834, 0.0005, 0.0551], ["Ga", 0.6673, 0.167, 0.0554], ["Ga", 0.8336, 0.5008, 0.0554], ["Ga", 1.0, 0.8336, 0.0552], ["Ga", 0.9997, 0.3332, 0.0555], ["N", 0.0, 0.5, 0.0691], ["N", 0.1667, 0.8333, 0.0691], ["N", 0.0, 0.0, 0.0691], ["N", 0.1667, 0.3333, 0.0691], ["N", 0.3333, 0.6667, 0.0691], ["N", 0.3333, 0.1667, 0.0691], ["N", 0.5, 0.5, 0.0691], ["N", 0.6667, 0.8333, 0.0691], ["N", 0.5, 0.0, 0.0691], ["N", 0.6667, 0.3333, 0.0691], ["N", 0.8333, 0.6667, 0.0691], ["N", 0.8333, 0.1667, 0.0691], ["Ga", 0.0, 0.5, 0.1108], ["Ga", 0.1667, 0.8333, 0.1108], ["Ga", 0.0, 0.0, 0.1108], ["Ga", 0.1667, 0.3333, 0.1108], ["Ga", 0.3333, 0.6667, 0.1108], ["Ga", 0.3333, 0.1667, 0.1108], ["Ga", 0.5, 0.5, 0.1108], ["Ga", 0.6667, 0.8333, 0.1108], ["Ga", 0.5, 0.0, 0.1108], ["Ga", 0.6667, 0.3333, 0.1108], ["Ga", 0.8333, 0.6667, 0.1108], ["Ga", 0.8333, 0.1667, 0.1108], ["N", 0.1667, 0.6667, 0.1245], ["N", 0.3333, 1.0, 0.1245], ["N", 0.1667, 0.1667, 0.1245], ["N", 0.3333, 0.5, 0.1245], ["N", 0.5, 0.8333, 0.1245], ["N", 0.5, 0.3333, 0.1245], ["N", 0.6667, 0.6667, 0.1245], ["N", 0.8333, 1.0, 0.1245], ["N", 0.6667, 0.1667, 0.1245], ["N", 0.8333, 0.5, 0.1245], ["N", 0.0, 0.8333, 0.1245], ["N", 1.0, 0.3333, 0.1245], ["Ga", 0.1667, 0.6667, 0.1662], ["Ga", 0.3333, 1.0, 0.1662], ["Ga", 0.1667, 0.1667, 0.1662], ["Ga", 0.3333, 0.5, 0.1662], ["Ga", 0.5, 0.8333, 0.1662], ["Ga", 0.5, 0.3333, 0.1662], ["Ga", 0.6667, 0.6667, 0.1662], ["Ga", 0.8333, 1.0, 0.1662], ["Ga", 0.6667, 0.1667, 0.1662], ["Ga", 0.8333, 0.5, 0.1662], ["Ga", 0.0, 0.8333, 0.1662], ["Ga", 1.0, 0.3333, 0.1662], ["N", 0.0, 0.5, 0.1799], ["N", 0.1667, 0.8333, 0.1799], ["N", 0.0, 0.0, 0.1799], ["N", 0.1667, 0.3333, 0.1799], ["N", 0.3333, 0.6667, 0.1799], ["N", 0.3333, 0.1667, 0.1799], ["N", 0.5, 0.5, 0.1799], ["N", 0.6667, 0.8333, 0.1799], ["N", 0.5, 0.0, 0.1799], ["N", 0.6667, 0.3333, 0.1799], ["N", 0.8333, 0.6667, 0.1799], ["N", 0.8333, 0.1667, 0.1799], ["Ga", 0.0, 0.5, 0.2217], ["Ga", 0.1667, 0.8333, 0.2217], ["Ga", 0.0, 0.0, 0.2217], ["Ga", 0.1667, 0.3333, 0.2217], ["Ga", 0.3333, 0.6667, 0.2217], ["Ga", 0.3333, 0.1667, 0.2217], ["Ga", 0.5, 0.5, 0.2217], ["Ga", 0.6667, 0.8333, 0.2217], ["Ga", 0.5, 0.0, 0.2217], ["Ga", 0.6667, 0.3333, 0.2217], ["Ga", 0.8333, 0.6667, 0.2217], ["Ga", 0.8333, 0.1667, 0.2217], ["N", 0.1667, 0.6667, 0.2353], ["N", 0.3333, 1.0, 0.2353], ["N", 0.1667, 0.1667, 0.2353], ["N", 0.3333, 0.5, 0.2353], ["N", 0.5, 0.8333, 0.2353], ["N", 0.5, 0.3333, 0.2353], ["N", 0.6667, 0.6667, 0.2353], ["N", 0.8333, 1.0, 0.2353], ["N", 0.6667, 0.1667, 0.2353], ["N", 0.8333, 0.5, 0.2353], ["N", 0.0, 0.8333, 0.2353], ["N", 1.0, 0.3333, 0.2353], ["H", 0.3333, 1.0, 0.2571], ["H", 0.1667, 0.1667, 0.2571], ["H", 0.3333, 0.5, 0.2571], ["H", 0.5, 0.8333, 0.2571], ["H", 0.6667, 0.6667, 0.2571], ["H", 0.6667, 0.1667, 0.2571], ["H", 0.8333, 0.5, 0.2571], ["H", 0.0, 0.8333, 0.2571], ["H", 1.0, 0.3333, 0.2571], ["Zn", 0.6702, 0.6686, 0.6541], ["Zn", 0.2329, 0.0684, 0.8792], ["O", 0.4204, 0.5451, 0.9077], ["O", 0.484, 0.7316, 0.6931], ["Zn", 0.0364, 0.4833, 0.7085], ["Zn", 0.7207, 0.3687, 0.7199], ["O", 0.3714, 0.7589, 0.745], ["O", 0.6816, 0.0249, 0.6899], ["O", 0.7508, 0.5045, 0.7525], ["Zn", 0.4521, 0.5565, 0.8216], ["O", 0.6434, 0.4817, 0.9147], ["Zn", 0.3836, 0.0855, 0.8085], ["O", 0.668, 0.7281, 0.7364], ["O", 0.9213, 0.6792, 0.8208], ["O", 0.9933, 0.7949, 0.75], ["O", 0.1211, 0.4035, 0.732], ["Zn", 0.9998, 0.0374, 0.8365], ["Zn", 0.3271, 0.9915, 0.6579], ["Zn", 0.5069, 0.5836, 0.7125], ["O", 0.8492, 0.1974, 0.7983], ["Zn", 0.8446, 0.0252, 0.6568], ["O", 0.1701, 0.3556, 0.6362], ["O", 0.0906, 0.5801, 0.7707], ["Zn", 0.6646, 0.2991, 0.8876], ["Zn", 0.3332, 0.5046, 0.9472], ["O", 0.6792, 0.839, 0.6393], ["Tm", 0.2469, 0.3574, 0.8812], ["Zn", 0.5956, 0.5191, 0.8766], ["Zn", 0.9796, 0.025, 0.7128], ["Zn", 0.706, 0.1504, 0.8337], ["Zn", 0.1763, 0.1808, 0.9408], ["O", 0.8386, 0.6684, 0.6382], ["O", 0.5064, 0.0138, 0.9608], ["Zn", 0.1268, 0.7452, 0.8892], ["Zn", 0.6521, 0.157, 0.6617], ["Zn", 0.7589, 0.7118, 0.8251], ["Zn", 0.3464, 0.0147, 0.9404], ["O", 0.0144, 0.0095, 0.9585], ["O", 0.803, 0.1432, 0.8663], ["Zn", 0.9914, 0.3526, 0.7647], ["Zn", 0.1334, 0.9892, 0.766], ["Zn", 0.5171, 0.8397, 0.6572], ["Zn", 0.8418, 0.0046, 0.9422], ["Zn", 0.1675, 0.1914, 0.6565], ["Zn", 0.8826, 0.5108, 0.8431], ["O", 0.141, 0.3634, 0.7899], ["Zn", 0.3208, 0.7634, 0.7042], ["O", 0.1711, 0.3345, 0.9616], ["O", 0.6131, 0.5664, 0.8028], ["Tm", 0.7004, 0.9174, 0.8697], ["O", 0.1597, 0.8305, 0.6385], ["O", 0.9962, 0.4937, 0.6378], ["Tm", 0.6128, 0.8778, 0.7282], ["Zn", 0.268, 0.8077, 0.7693], ["O", 0.6929, 0.4195, 0.8568], ["O", 0.8165, 0.1755, 0.6379], ["O", 0.1223, 0.2348, 0.844], ["Zn", 0.0032, 0.3413, 0.941], ["Zn", 0.0208, 0.3236, 0.8239], ["O", 0.3978, 0.4594, 0.7441], ["O", 0.1948, 0.5894, 0.6849], ["N", 0.3488, 0.6788, 0.9597], ["Zn", 0.0059, 0.8365, 0.9436], ["O", 0.1675, 0.6133, 0.9071], ["N", 0.009, 0.0282, 0.6396], ["O", 0.2584, 0.9361, 0.9048], ["O", 0.1676, 0.8359, 0.961], ["N", 0.3579, 0.6503, 0.8096], ["Zn", 0.8423, 0.1707, 0.7118], ["Zn", 0.4981, 0.8414, 0.8066], ["O", 0.0009, 0.5017, 0.9611], ["O", 0.3463, 0.679, 0.6371], ["O", 0.582, 0.2426, 0.6919], ["O", 0.5425, 0.1395, 0.9081], ["Zn", 0.5089, 0.3169, 0.8354], ["O", 0.4315, 0.4337, 0.8527], ["O", 0.8324, 0.3475, 0.9112], ["Tm", 0.9355, 0.6299, 0.7768], ["N", 0.9555, 0.8602, 0.6936], ["O", 0.6365, 0.5504, 0.6888], ["O", 0.3407, 0.1646, 0.6402], ["O", 0.3122, 0.3453, 0.6833], ["O", 0.1673, 0.108, 0.7319], ["Zn", 0.1321, 0.9029, 0.708], ["O", 0.3874, 0.1195, 0.8518], ["Tm", 0.5001, 0.3492, 0.6649], ["O", 0.5246, 0.2201, 0.7499], ["O", 0.8219, 0.2861, 0.7406], ["Zn", 0.5053, 0.3387, 0.942], ["Zn", 0.2051, 0.6172, 0.8345], ["Zn", 0.1222, 0.8435, 0.8282], ["Tm", 0.2782, 0.5482, 0.7649], ["Zn", 0.3199, 0.511, 0.6598], ["O", 0.668, 0.842, 0.9609], ["Zn", 0.3552, 0.6741, 0.9007], ["O", 0.4959, 0.9956, 0.64], ["O", 0.6729, 0.3408, 0.961], ["Zn", 0.8403, 0.5062, 0.6567], ["O", 0.614, 0.958, 0.7747], ["O", 0.9887, 0.1997, 0.6858], ["O", 0.2748, 0.2168, 0.9053], ["Zn", 0.9938, 0.8567, 0.6537], ["Zn", 0.1676, 0.6668, 0.6506], ["O", 0.4953, 0.5108, 0.6375], ["O", 0.5037, 0.5025, 0.9621], ["O", 0.9568, 0.713, 0.9092], ["Zn", 0.4345, 0.1037, 0.7185], ["O", 0.2325, 0.7907, 0.8537], ["Zn", 0.2074, 0.2431, 0.8034], ["Zn", 0.951, 0.3301, 0.8806], ["Zn", 0.8972, 0.8128, 0.8839], ["O", 0.8348, 0.1651, 0.9586], ["N", 0.3134, 0.9369, 0.6989], ["O", 0.518, 0.856, 0.9004], ["Tm", 0.8172, 0.6805, 0.7183], ["Tm", 0.8418, 0.5148, 0.9344], ["Zn", 0.9965, 0.3242, 0.6536], ["O", 0.0466, 0.0562, 0.7941], ["O", 0.8859, 0.516, 0.6978], ["Tm", 0.8389, 0.0078, 0.7842], ["O", 0.3893, 0.2713, 0.7997], ["O", 0.7979, 0.9104, 0.8266], ["O", 0.598, 0.2096, 0.8115], ["O", 0.0689, 0.301, 0.9072], ["Tm", 0.6456, 0.6716, 0.9324], ["O", 0.0585, 0.9306, 0.8597], ["O", 0.3441, 0.1744, 0.96], ["Tm", 0.5345, 0.4151, 0.7685], ["Zn", 0.675, 0.1802, 0.94], ["Zn", 0.503, 0.8503, 0.9443], ["O", 0.8421, 0.028, 0.7389], ["Tm", 0.6625, 0.1709, 0.7723], ["O", 0.8024, 0.8861, 0.9096], ["Tm", 0.4294, 0.9734, 0.875], ["Zn", 0.1799, 0.6711, 0.9467], ["N", 0.0255, 0.4663, 0.848], ["O", 0.6714, 0.3465, 0.6392], ["Zn", 0.2198, 0.3016, 0.7209], ["N", 0.2302, 0.9215, 0.7924], ["O", 0.5556, 0.9476, 0.8416], ["O", 0.7094, 0.7123, 0.8664], ["O", 0.8214, 0.6796, 0.9601]]}, "structure_after_r2scan": {"lattice_angstrom": [[9.567, 5.524, 0.0], [-9.567, 5.524, 0.0], [0.0, 0.0, 46.869]], "sites_fractional": [["Ga", 0.997, 0.4972, 0.5979], ["Ga", 0.1634, 0.8324, 0.5986], ["Ga", 0.0048, 0.007, 0.5995], ["Ga", 0.1675, 0.3374, 0.5977], ["Ga", 0.3355, 0.6685, 0.5987], ["Ga", 0.3341, 0.1669, 0.5996], ["Ga", 0.4976, 0.5019, 0.5982], ["Ga", 0.6701, 0.8365, 0.599], ["Ga", 0.4994, 0.0002, 0.5991], ["Ga", 0.667, 0.3367, 0.5993], ["Ga", 0.8344, 0.6679, 0.5986], ["Ga", 0.8288, 0.168, 0.5982], ["N", 0.1658, 0.666, 0.5854], ["N", 0.332, 0.9991, 0.5856], ["N", 0.172, 0.1723, 0.5847], ["N", 0.3335, 0.5033, 0.5842], ["N", 0.5026, 0.8356, 0.5854], ["N", 0.4996, 0.3348, 0.5855], ["N", 0.6674, 0.6687, 0.5854], ["N", 0.8339, 0.0031, 0.5851], ["N", 0.6629, 0.1684, 0.585], ["N", 0.8331, 0.5014, 0.5848], ["N", 0.9995, 0.8354, 0.585], ["N", 0.9976, 0.3321, 0.5845], ["Ga", 0.1667, 0.6667, 0.5435], ["Ga", 0.3332, 0.0001, 0.5436], ["Ga", 0.1676, 0.1673, 0.5434], ["Ga", 0.3334, 0.5005, 0.543], ["Ga", 0.5007, 0.8338, 0.5435], ["Ga", 0.4998, 0.3333, 0.5437], ["Ga", 0.667, 0.6672, 0.5435], ["Ga", 0.8336, 0.0004, 0.5436], ["Ga", 0.666, 0.167, 0.5434], ["Ga", 0.8331, 0.5002, 0.5433], ["Ga", 0.9999, 0.8338, 0.5435], ["Ga", 0.9997, 0.333, 0.5431], ["N", 0.0, 0.5, 0.5296], ["N", 0.1667, 0.8333, 0.5296], ["N", 0.0, 0.0, 0.5296], ["N", 0.1667, 0.3333, 0.5296], ["N", 0.3333, 0.6667, 0.5296], ["N", 0.3333, 0.1667, 0.5296], ["N", 0.5, 0.5, 0.5296], ["N", 0.6667, 0.8333, 0.5296], ["N", 0.5, 0.0, 0.5296], ["N", 0.6667, 0.3333, 0.5296], ["N", 0.8333, 0.6667, 0.5296], ["N", 0.8333, 0.1667, 0.5296], ["Ga", 0.0, 0.5, 0.4878], ["Ga", 0.1667, 0.8333, 0.4878], ["Ga", 0.0, 0.0, 0.4878], ["Ga", 0.1667, 0.3333, 0.4878], ["Ga", 0.3333, 0.6667, 0.4878], ["Ga", 0.3333, 0.1667, 0.4878], ["Ga", 0.5, 0.5, 0.4878], ["Ga", 0.6667, 0.8333, 0.4878], ["Ga", 0.5, 0.0, 0.4878], ["Ga", 0.6667, 0.3333, 0.4878], ["Ga", 0.8333, 0.6667, 0.4878], ["Ga", 0.8333, 0.1667, 0.4878], ["N", 0.1667, 0.6667, 0.4742], ["N", 0.3333, 1.0, 0.4742], ["N", 0.1667, 0.1667, 0.4742], ["N", 0.3333, 0.5, 0.4742], ["N", 0.5, 0.8333, 0.4742], ["N", 0.5, 0.3333, 0.4742], ["N", 0.6667, 0.6667, 0.4742], ["N", 0.8333, 1.0, 0.4742], ["N", 0.6667, 0.1667, 0.4742], ["N", 0.8333, 0.5, 0.4742], ["N", 0.0, 0.8333, 0.4742], ["N", 1.0, 0.3333, 0.4742], ["Ga", 0.1667, 0.6667, 0.4324], ["Ga", 0.3333, 1.0, 0.4324], ["Ga", 0.1667, 0.1667, 0.4324], ["Ga", 0.3333, 0.5, 0.4324], ["Ga", 0.5, 0.8333, 0.4324], ["Ga", 0.5, 0.3333, 0.4324], ["Ga", 0.6667, 0.6667, 0.4324], ["Ga", 0.8333, 1.0, 0.4324], ["Ga", 0.6667, 0.1667, 0.4324], ["Ga", 0.8333, 0.5, 0.4324], ["Ga", 0.0, 0.8333, 0.4324], ["Ga", 1.0, 0.3333, 0.4324], ["N", 0.0, 0.5, 0.4187], ["N", 0.1667, 0.8333, 0.4187], ["N", 0.0, 0.0, 0.4187], ["N", 0.1667, 0.3333, 0.4187], ["N", 0.3333, 0.6667, 0.4187], ["N", 0.3333, 0.1667, 0.4187], ["N", 0.5, 0.5, 0.4187], ["N", 0.6667, 0.8333, 0.4187], ["N", 0.5, 0.0, 0.4187], ["N", 0.6667, 0.3333, 0.4187], ["N", 0.8333, 0.6667, 0.4187], ["N", 0.8333, 0.1667, 0.4187], ["Ga", 0.0, 0.5, 0.377], ["Ga", 0.1667, 0.8333, 0.377], ["Ga", 0.0, 0.0, 0.377], ["Ga", 0.1667, 0.3333, 0.377], ["Ga", 0.3333, 0.6667, 0.377], ["Ga", 0.3333, 0.1667, 0.377], ["Ga", 0.5, 0.5, 0.377], ["Ga", 0.6667, 0.8333, 0.377], ["Ga", 0.5, 0.0, 0.377], ["Ga", 0.6667, 0.3333, 0.377], ["Ga", 0.8333, 0.6667, 0.377], ["Ga", 0.8333, 0.1667, 0.377], ["N", 0.1667, 0.6667, 0.3633], ["N", 0.3333, 1.0, 0.3633], ["N", 0.1667, 0.1667, 0.3633], ["N", 0.3333, 0.5, 0.3633], ["N", 0.5, 0.8333, 0.3633], ["N", 0.5, 0.3333, 0.3633], ["N", 0.6667, 0.6667, 0.3633], ["N", 0.8333, 1.0, 0.3633], ["N", 0.6667, 0.1667, 0.3633], ["N", 0.8333, 0.5, 0.3633], ["N", 0.0, 0.8333, 0.3633], ["N", 1.0, 0.3333, 0.3633], ["H", 0.3333, 1.0, 0.3416], ["H", 0.1667, 0.1667, 0.3416], ["H", 0.3333, 0.5, 0.3416], ["H", 0.5, 0.8333, 0.3416], ["H", 0.6667, 0.6667, 0.3416], ["H", 0.6667, 0.1667, 0.3416], ["H", 0.8333, 0.5, 0.3416], ["H", 0.0, 0.8333, 0.3416], ["H", 1.0, 0.3333, 0.3416], ["Ga", 1.0, 0.4988, 0.0008], ["Ga", 0.1673, 0.832, 0.0004], ["Ga", 0.0029, 1.0, 0.9992], ["Ga", 0.167, 0.332, 0.001], ["Ga", 0.3371, 0.668, 0.9993], ["Ga", 0.3358, 0.1664, 0.9995], ["Ga", 0.5004, 0.4998, 0.0011], ["Ga", 0.6655, 0.832, 0.9999], ["Ga", 0.5001, 0.9997, 0.0004], ["Ga", 0.6677, 0.3327, 0.0004], ["Ga", 0.8291, 0.6661, 0.9994], ["Ga", 0.8328, 0.1642, 0.9991], ["N", 0.1675, 0.6657, 0.0138], ["N", 0.3334, 0.9998, 0.0136], ["N", 0.1682, 0.1648, 0.0134], ["N", 0.3331, 0.499, 0.0142], ["N", 0.5023, 0.8352, 0.0141], ["N", 0.5008, 0.3323, 0.0138], ["N", 0.666, 0.6672, 0.0141], ["N", 0.8355, 0.9991, 0.0127], ["N", 0.6685, 0.1662, 0.0135], ["N", 0.8334, 0.5016, 0.0135], ["N", 0.9988, 0.8321, 0.013], ["N", 0.9984, 0.3305, 0.0135], ["Ga", 0.1672, 0.6666, 0.0553], ["Ga", 0.3335, 0.0001, 0.0553], ["Ga", 0.167, 0.1662, 0.0552], ["Ga", 0.3333, 0.5003, 0.0554], ["Ga", 0.5002, 0.8334, 0.0554], ["Ga", 0.5, 0.3331, 0.0554], ["Ga", 0.6668, 0.667, 0.0555], ["Ga", 0.8337, 0.9999, 0.0548], ["Ga", 0.6671, 0.1665, 0.0552], ["Ga", 0.8334, 0.5006, 0.0552], ["Ga", 0.9996, 0.8331, 0.055], ["Ga", 0.9995, 0.3328, 0.0553], ["N", 0.0, 0.5, 0.0691], ["N", 0.1667, 0.8333, 0.0691], ["N", 0.0, 0.0, 0.0691], ["N", 0.1667, 0.3333, 0.0691], ["N", 0.3333, 0.6667, 0.0691], ["N", 0.3333, 0.1667, 0.0691], ["N", 0.5, 0.5, 0.0691], ["N", 0.6667, 0.8333, 0.0691], ["N", 0.5, 0.0, 0.0691], ["N", 0.6667, 0.3333, 0.0691], ["N", 0.8333, 0.6667, 0.0691], ["N", 0.8333, 0.1667, 0.0691], ["Ga", 0.0, 0.5, 0.1108], ["Ga", 0.1667, 0.8333, 0.1108], ["Ga", 0.0, 0.0, 0.1108], ["Ga", 0.1667, 0.3333, 0.1108], ["Ga", 0.3333, 0.6667, 0.1108], ["Ga", 0.3333, 0.1667, 0.1108], ["Ga", 0.5, 0.5, 0.1108], ["Ga", 0.6667, 0.8333, 0.1108], ["Ga", 0.5, 0.0, 0.1108], ["Ga", 0.6667, 0.3333, 0.1108], ["Ga", 0.8333, 0.6667, 0.1108], ["Ga", 0.8333, 0.1667, 0.1108], ["N", 0.1667, 0.6667, 0.1245], ["N", 0.3333, 1.0, 0.1245], ["N", 0.1667, 0.1667, 0.1245], ["N", 0.3333, 0.5, 0.1245], ["N", 0.5, 0.8333, 0.1245], ["N", 0.5, 0.3333, 0.1245], ["N", 0.6667, 0.6667, 0.1245], ["N", 0.8333, 1.0, 0.1245], ["N", 0.6667, 0.1667, 0.1245], ["N", 0.8333, 0.5, 0.1245], ["N", 0.0, 0.8333, 0.1245], ["N", 1.0, 0.3333, 0.1245], ["Ga", 0.1667, 0.6667, 0.1662], ["Ga", 0.3333, 1.0, 0.1662], ["Ga", 0.1667, 0.1667, 0.1662], ["Ga", 0.3333, 0.5, 0.1662], ["Ga", 0.5, 0.8333, 0.1662], ["Ga", 0.5, 0.3333, 0.1662], ["Ga", 0.6667, 0.6667, 0.1662], ["Ga", 0.8333, 1.0, 0.1662], ["Ga", 0.6667, 0.1667, 0.1662], ["Ga", 0.8333, 0.5, 0.1662], ["Ga", 0.0, 0.8333, 0.1662], ["Ga", 1.0, 0.3333, 0.1662], ["N", 0.0, 0.5, 0.1799], ["N", 0.1667, 0.8333, 0.1799], ["N", 0.0, 0.0, 0.1799], ["N", 0.1667, 0.3333, 0.1799], ["N", 0.3333, 0.6667, 0.1799], ["N", 0.3333, 0.1667, 0.1799], ["N", 0.5, 0.5, 0.1799], ["N", 0.6667, 0.8333, 0.1799], ["N", 0.5, 0.0, 0.1799], ["N", 0.6667, 0.3333, 0.1799], ["N", 0.8333, 0.6667, 0.1799], ["N", 0.8333, 0.1667, 0.1799], ["Ga", 0.0, 0.5, 0.2217], ["Ga", 0.1667, 0.8333, 0.2217], ["Ga", 0.0, 0.0, 0.2217], ["Ga", 0.1667, 0.3333, 0.2217], ["Ga", 0.3333, 0.6667, 0.2217], ["Ga", 0.3333, 0.1667, 0.2217], ["Ga", 0.5, 0.5, 0.2217], ["Ga", 0.6667, 0.8333, 0.2217], ["Ga", 0.5, 0.0, 0.2217], ["Ga", 0.6667, 0.3333, 0.2217], ["Ga", 0.8333, 0.6667, 0.2217], ["Ga", 0.8333, 0.1667, 0.2217], ["N", 0.1667, 0.6667, 0.2353], ["N", 0.3333, 1.0, 0.2353], ["N", 0.1667, 0.1667, 0.2353], ["N", 0.3333, 0.5, 0.2353], ["N", 0.5, 0.8333, 0.2353], ["N", 0.5, 0.3333, 0.2353], ["N", 0.6667, 0.6667, 0.2353], ["N", 0.8333, 1.0, 0.2353], ["N", 0.6667, 0.1667, 0.2353], ["N", 0.8333, 0.5, 0.2353], ["N", 0.0, 0.8333, 0.2353], ["N", 1.0, 0.3333, 0.2353], ["H", 0.3333, 1.0, 0.2571], ["H", 0.1667, 0.1667, 0.2571], ["H", 0.3333, 0.5, 0.2571], ["H", 0.5, 0.8333, 0.2571], ["H", 0.6667, 0.6667, 0.2571], ["H", 0.6667, 0.1667, 0.2571], ["H", 0.8333, 0.5, 0.2571], ["H", 0.0, 0.8333, 0.2571], ["H", 1.0, 0.3333, 0.2571], ["Zn", 0.6651, 0.667, 0.6546], ["Zn", 0.2212, 0.0439, 0.8779], ["O", 0.4052, 0.5218, 0.9072], ["O", 0.4674, 0.709, 0.6919], ["Zn", 0.0238, 0.4814, 0.7182], ["Zn", 0.7156, 0.3597, 0.7209], ["O", 0.3653, 0.7434, 0.7433], ["O", 0.6487, 0.0156, 0.6921], ["O", 0.7446, 0.4973, 0.7528], ["Zn", 0.4415, 0.5305, 0.8218], ["O", 0.639, 0.4737, 0.9154], ["Zn", 0.3728, 0.0593, 0.806], ["O", 0.6685, 0.739, 0.7372], ["O", 0.9126, 0.6515, 0.8229], ["O", 0.9235, 0.7925, 0.7605], ["O", 0.1126, 0.3697, 0.732], ["Zn", 0.9848, 0.0167, 0.833], ["Zn", 0.3255, 0.9854, 0.6569], ["Zn", 0.504, 0.5781, 0.7146], ["O", 0.8391, 0.1727, 0.7989], ["Zn", 0.8519, 0.0229, 0.6537], ["O", 0.1674, 0.3525, 0.637], ["O", 0.087, 0.5942, 0.7583], ["Zn", 0.6805, 0.2477, 0.8835], ["Zn", 0.328, 0.4946, 0.947], ["O", 0.6783, 0.8404, 0.6398], ["Tm", 0.2411, 0.3347, 0.8804], ["Zn", 0.5944, 0.4865, 0.8763], ["Zn", 0.9734, 0.0233, 0.7119], ["Zn", 0.6941, 0.1168, 0.8301], ["Zn", 0.1697, 0.172, 0.9397], ["O", 0.8335, 0.6644, 0.6387], ["O", 0.5013, 0.0045, 0.9607], ["Zn", 0.117, 0.7254, 0.8893], ["Zn", 0.649, 0.157, 0.6606], ["Zn", 0.7485, 0.6819, 0.8281], ["Zn", 0.3461, 0.0111, 0.9385], ["O", 0.0104, 0.0007, 0.9582], ["O", 0.7717, 0.1295, 0.8677], ["Zn", 0.9771, 0.24, 0.7607], ["Zn", 0.1214, 0.9761, 0.7662], ["Zn", 0.5138, 0.8388, 0.6583], ["Zn", 0.8389, 0.9969, 0.9416], ["Zn", 0.1694, 0.1867, 0.6558], ["Zn", 0.8762, 0.4845, 0.8445], ["O", 0.1285, 0.3437, 0.789], ["Zn", 0.2995, 0.7414, 0.7034], ["O", 0.1654, 0.3254, 0.9614], ["O", 0.6075, 0.5483, 0.8028], ["Tm", 0.6918, 0.8968, 0.8688], ["O", 0.1559, 0.8224, 0.6388], ["O", 0.9895, 0.4869, 0.6379], ["Tm", 0.5839, 0.8641, 0.7274], ["Zn", 0.2549, 0.7914, 0.7663], ["O", 0.6843, 0.3839, 0.8571], ["O", 0.8142, 0.1715, 0.6379], ["O", 0.109, 0.2116, 0.8435], ["Zn", 0.9982, 0.3328, 0.9399], ["Zn", 0.0029, 0.3006, 0.822], ["O", 0.3973, 0.449, 0.7448], ["O", 0.1677, 0.5634, 0.6867], ["N", 0.3448, 0.6704, 0.9593], ["Zn", 0.0009, 0.8259, 0.9437], ["O", 0.1553, 0.5936, 0.9079], ["N", 0.0153, 0.02, 0.639], ["O", 0.2518, 0.9169, 0.904], ["O", 0.1652, 0.8308, 0.9607], ["N", 0.345, 0.6223, 0.8085], ["Zn", 0.8222, 0.1592, 0.7094], ["Zn", 0.4888, 0.8137, 0.8052], ["O", 0.9964, 0.4944, 0.9611], ["O", 0.3391, 0.6759, 0.6382], ["O", 0.5821, 0.2423, 0.6907], ["O", 0.5362, 0.1157, 0.9076], ["Zn", 0.4985, 0.2833, 0.8356], ["O", 0.4286, 0.4074, 0.8525], ["O", 0.8338, 0.3326, 0.912], ["Tm", 0.9268, 0.6208, 0.7778], ["N", 0.9627, 0.8555, 0.6962], ["O", 0.6314, 0.5525, 0.6895], ["O", 0.3423, 0.1625, 0.6398], ["O", 0.3074, 0.3351, 0.6831], ["O", 0.1648, 0.092, 0.7313], ["Zn", 0.1503, 0.9238, 0.7063], ["O", 0.3738, 0.088, 0.8499], ["Tm", 0.499, 0.3489, 0.6651], ["O", 0.5341, 0.2078, 0.7485], ["O", 0.8291, 0.2848, 0.7387], ["Zn", 0.5036, 0.3341, 0.9424], ["Zn", 0.2023, 0.5949, 0.8358], ["Zn", 0.1152, 0.8224, 0.8283], ["Tm", 0.2545, 0.5243, 0.7635], ["Zn", 0.3145, 0.5096, 0.6624], ["O", 0.6651, 0.8331, 0.96], ["Zn", 0.3423, 0.6524, 0.9008], ["O", 0.4956, 0.9934, 0.6391], ["O", 0.6694, 0.3316, 0.961], ["Zn", 0.8384, 0.5025, 0.6583], ["O", 0.6083, 0.9285, 0.7737], ["O", 0.9652, 0.1714, 0.6843], ["O", 0.2653, 0.1914, 0.9042], ["Zn", 0.9903, 0.8478, 0.6554], ["Zn", 0.1573, 0.6563, 0.6526], ["O", 0.4938, 0.5092, 0.6375], ["O", 0.5017, 0.4991, 0.9618], ["O", 0.9505, 0.7019, 0.9089], ["Zn", 0.4502, 0.0916, 0.7166], ["O", 0.2232, 0.7679, 0.8537], ["Zn", 0.1976, 0.2268, 0.8043], ["Zn", 0.9512, 0.3097, 0.8806], ["Zn", 0.8947, 0.8028, 0.8835], ["O", 0.8307, 0.1561, 0.9586], ["N", 0.3182, 0.9274, 0.6976], ["O", 0.5118, 0.8309, 0.8997], ["Tm", 0.8102, 0.6732, 0.7195], ["Tm", 0.8351, 0.5024, 0.9334], ["Zn", 0.9954, 0.3224, 0.6556], ["O", 0.0283, 0.0464, 0.7914], ["O", 0.8767, 0.5159, 0.6992], ["Tm", 0.8137, 0.909, 0.7773], ["O", 0.3757, 0.246, 0.7992], ["O", 0.7847, 0.8797, 0.8254], ["O", 0.583, 0.1807, 0.8084], ["O", 0.0611, 0.2732, 0.9074], ["Tm", 0.6385, 0.6632, 0.9296], ["O", 0.0481, 0.9131, 0.8574], ["O", 0.3418, 0.1689, 0.9594], ["Tm", 0.5272, 0.3906, 0.7694], ["Zn", 0.669, 0.1694, 0.9401], ["Zn", 0.4991, 0.8419, 0.9438], ["O", 0.8527, 0.0454, 0.7408], ["Tm", 0.6727, 0.1497, 0.771], ["O", 0.8021, 0.8818, 0.9084], ["Tm", 0.4209, 0.9502, 0.8744], ["Zn", 0.1751, 0.6644, 0.9469], ["N", 0.0219, 0.4431, 0.8483], ["O", 0.6701, 0.3459, 0.6389], ["Zn", 0.2294, 0.2897, 0.7215], ["N", 0.2108, 0.8968, 0.7908], ["O", 0.5445, 0.9194, 0.8405], ["O", 0.6988, 0.689, 0.869], ["O", 0.8178, 0.6702, 0.9596]]}, "definitions": "The barrier for holes is the channel's valence edge less the insulator's, and that for electrons is the insulator's conduction edge less the channel's. By our own rule, the glass's valence edge passes over one filled level for every 20 anions, which in oxides usually puts it 0.2 to 0.7 eV under the highest, and with nitrogen can put it further. Its conduction edge passes over up to as many empty levels that are spread over fewer than ten atoms.", "run_times": ["r²SCAN and HSE06 on the channel's crystal in our DFT code (4 atoms): 11 s on 16 vCPUs (Intel Xeon).", "melt, quench and vibrations of the glass with PET-MAD, 6 runs (133 atoms): 1,304 to 1,911 s each on 4 vCPUs (Intel Xeon).", "r²SCAN relaxation of the glass in our DFT code, 6 runs (133 atoms): 238 to 992 s each on 16 vCPUs (AMD EPYC, Intel Xeon).", "levels of the glass in our DFT code, once with HSE06 and twice with dielectric-dependent PBE0, 6 runs (133 atoms): 801 to 1,155 s each on 16 vCPUs (Intel Xeon).", "melt and quench of the insulator on the channel with PET-MAD, 10 runs (310 atoms): 680 to 1,289 s each on 16 vCPUs (AMD EPYC, Intel Xeon).", "r²SCAN relaxation of the stack in our DFT code, 10 runs (400 atoms): 416 to 862 s each on 16 vCPUs (AMD EPYC, Intel Xeon)."]}